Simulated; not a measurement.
{"formula": "C5H2S4", "space_group": "P2_12_12_1", "property": "Bader charges", "method": {"name": "r²SCAN+rVV10, with Bader's analysis of the density", "program": "our DFT code", "known_error": "In our tests on over 100 crystals, our DFT code's and VASP's mean charges of an element differed by 0.01 e in the median, and by about 0.3 e at most, in perchlorates, where our DFT code's match a calculation with all the electrons."}, "notes": ["Sites are numbered by element in the order of the structure's list, and are given only where an element's atoms differ by 0.05 e or more.", "A Bader charge is not an oxidation state: in a salt it's usually smaller, and in an alloy it also counts how the atoms share the space.", "Our own script averages the atoms' charges, and gives any maximum of the density on a bond between two like atoms of a non-metal or metalloid to those atoms."], "caution": "The crystal's structure or ground state is in some doubt; see the notes after the results.", "values": {"mean_charges_e": {"C": -0.29, "H": 0.13, "S": 0.3}, "charges_of_unlike_sites_e": {"C1": -0.17, "C2": -0.22, "C3": -0.16, "C4": -0.2, "C5": -0.69, "S1": 0.35, "S2": 0.31, "S3": 0.34, "S4": 0.19}, "mean_basin_volumes_Å3": {"C": 11.0, "H": 6.0, "S": 25.0}}, "structure": {"cell": {"a": 3.861, "b": 9.185, "c": 18.895}, "sites": [["C", "4a", -0.0013, 0.0816, 0.0813], ["C", "4a", 0.0938, 0.4688, 0.4622], ["C", "4a", 0.1416, 0.0336, 0.147], ["C", "4a", 0.1511, 0.8852, 0.153], ["C", "4a", 0.1699, 0.3164, 0.1501], ["H", "4a", 0.2016, 0.4718, 0.5149], ["H", "4a", 0.2446, 0.8202, 0.1965], ["S", "4a", -0.0114, 0.8057, 0.0782], ["S", "4a", 0.0289, 0.7693, 0.4293], ["S", "4a", 0.223, 0.8296, 0.7042], ["S", "4a", 0.2473, 0.5141, 0.6721]], "relaxed_in": "r²SCAN+rVV10", "starting_structure": "a measured one from the Crystallography Open Database"}, "ground_state": {"method": "r²SCAN+rVV10", "program": "our DFT code", "energy_above_hull_meV_per_atom": 247, "magnetic_order": "none"}, "notes_on_the_results": {"notes": ["The remaining notes are on the crystal's structure and ground state.", "In our tests on crystals of molecules, so narrow a gap in r²SCAN+rVV10 was typically 25 to 40% narrower than HSE06's, which may itself be too narrow."]}, "run_times": {"this_property": ["Our DFT code, r²SCAN+rVV10 single point with Bader charges (44 atoms, 64 k-points): 27 s on 16 vCPUs (AMD EPYC)."]}}